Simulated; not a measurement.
{"material": "amorphous Ta₀.₆Mg₀.₄O₁.₉ on GaN", "family": "amorphous insulators on GaN and silicon carbide", "design": {"channel": "GaN", "host": "Ta", "guest": "Mg", "share": 0.4, "nitrogen": 0}, "what": "one periodic stack of amorphous Ta₀.₆Mg₀.₄O₁.₉ and GaN(0001), with two interfaces", "formula": "Ga120Mg16Ta24H18N120O85", "method": "Quenched from the melt with the learned potential PET-MAD, and partly relaxed in r²SCAN with the channel's inner planes held. The barriers use this stack's line-up, HSE06 edges for the channel, and dielectric-dependent PBE0 edges for the vibrating glass. The channel is two mirrored halves, whose backs are capped with hydrogen and face each other across a gap.", "check_against_measurements": {"summary": "Barriers for holes were compared with 18 photoemission values from three groups, mostly of simple oxides on GaN. A change of insulator within one group's values was 0.63 eV off, against 1.03 eV for predicting no change, but among the metal oxides alone it was hardly better than predicting no change. Barriers for electrons failed the same check (1.6 eV off, no better than no change), and oxynitrides, the interface's own dipole and the other properties are unchecked.", "properties": {"barrier for holes": {"bar": "missed, with an error in a change of 0.63 eV, where 0.5 was allowed and predicting no change gives 1.03", "least_change_taken_as_resolved": "0.65 eV"}}, "failed": {"barrier for electrons": "an error in a change of 1.63 eV, against a bar of 0.50 and 1.60 for predicting no change"}}, "known_limit": "Against 12 measured cases on GaN and SiC, ten of this method's conduction edges were within about 0.8 eV, as often high as low. MgO's was about 3 eV too low, and that of an oxide of Al and Ti 1.5 eV too high. So a change in the barrier for electrons between insulators was no better than predicting none.", "caveats": ["By our own rule, a cell is partly crystallised if its cations' strongest Bragg peak is over half a perfect crystal's. Glassy ones have 0.15 to 0.4 of it, and some lie between.", "The hybrid's gaps of these glasses can miss those of real films by about 2 eV either way. Silica's is 9.9 eV against a measured 8.9 (Afanas'ev and Stesmans, 2000), and MgO's barriers on GaN are 2.3 eV for holes and 0.1 for electrons, against a measured 1.2 and 2.8 (Supardan and colleagues, 2019)."], "against_photoemission": "This very pair wasn't compared. In the check's Ta₂O₅ on GaN, the insulator's conduction edge over the channel's valence edge is 0.78 eV above one group's measured value, and the barrier for holes is 0.44 eV above one group's measured value. This design may miss by another amount.", "quench_ps": 14.1, "partly_crystallised": false, "strongest_bragg_peak_of_the_cations": 0.247, "barriers_ev": {"electrons": 1.674, "holes": 1.447}, "r2scan_gap_at_one_k_point_ev": 2.298, "largest_force_left_ev_angstrom": 0.247, "structure_from_learned_potential": {"lattice_angstrom": [[9.567, 5.524, 0.0], [-9.567, 5.524, 0.0], [0.0, 0.0, 46.849]], "sites_fractional": [["Ga", 0.9959, 0.4978, 0.5996], ["Ga", 0.1636, 0.8297, 0.5997], ["Ga", 0.9983, 0.0014, 0.6006], ["Ga", 0.168, 0.3324, 0.599], ["Ga", 0.3282, 0.6633, 0.599], ["Ga", 0.332, 0.1679, 0.5945], ["Ga", 0.499, 0.5016, 0.598], ["Ga", 0.6663, 0.8327, 0.5985], ["Ga", 0.4965, 0.995, 0.5986], ["Ga", 0.66, 0.3291, 0.5969], ["Ga", 0.8293, 0.6657, 0.5992], ["Ga", 0.8319, 0.1652, 0.599], ["N", 0.1622, 0.6631, 0.5851], ["N", 0.3301, 0.9954, 0.5849], ["N", 0.1621, 0.1646, 0.5844], ["N", 0.3313, 0.5003, 0.5847], ["N", 0.4966, 0.8294, 0.5859], ["N", 0.4992, 0.337, 0.5834], ["N", 0.6653, 0.6675, 0.5843], ["N", 0.8322, 0.9995, 0.5851], ["N", 0.6637, 0.1613, 0.5847], ["N", 0.8304, 0.4982, 0.5857], ["N", 0.9986, 0.8338, 0.5866], ["N", 0.9994, 0.3328, 0.5862], ["Ga", 0.1661, 0.6661, 0.5436], ["Ga", 0.3328, 0.9983, 0.5432], ["Ga", 0.1649, 0.1662, 0.5431], ["Ga", 0.3331, 0.5001, 0.5434], ["Ga", 0.4996, 0.8325, 0.5437], ["Ga", 0.5005, 0.3348, 0.5424], ["Ga", 0.6666, 0.6669, 0.5432], ["Ga", 0.8336, 1.0, 0.5437], ["Ga", 0.6665, 0.1654, 0.5433], ["Ga", 0.8335, 0.5003, 0.5437], ["Ga", 0.0, 0.8339, 0.5443], ["Ga", 0.0002, 0.3334, 0.544], ["N", 0.0, 0.5, 0.5298], ["N", 0.1667, 0.8333, 0.5298], ["N", 0.0, 0.0, 0.5298], ["N", 0.1667, 0.3333, 0.5298], ["N", 0.3333, 0.6667, 0.5298], ["N", 0.3333, 0.1667, 0.5298], ["N", 0.5, 0.5, 0.5298], ["N", 0.6667, 0.8333, 0.5298], ["N", 0.5, 0.0, 0.5298], ["N", 0.6667, 0.3333, 0.5298], ["N", 0.8333, 0.6667, 0.5298], ["N", 0.8333, 0.1667, 0.5298], ["Ga", 0.0, 0.5, 0.488], ["Ga", 0.1667, 0.8333, 0.488], ["Ga", 0.0, 0.0, 0.488], ["Ga", 0.1667, 0.3333, 0.488], ["Ga", 0.3333, 0.6667, 0.488], ["Ga", 0.3333, 0.1667, 0.488], ["Ga", 0.5, 0.5, 0.488], ["Ga", 0.6667, 0.8333, 0.488], ["Ga", 0.5, 0.0, 0.488], ["Ga", 0.6667, 0.3333, 0.488], ["Ga", 0.8333, 0.6667, 0.488], ["Ga", 0.8333, 0.1667, 0.488], ["N", 0.1667, 0.6667, 0.4744], ["N", 0.3333, 1.0, 0.4744], ["N", 0.1667, 0.1667, 0.4744], ["N", 0.3333, 0.5, 0.4744], ["N", 0.5, 0.8333, 0.4744], ["N", 0.5, 0.3333, 0.4744], ["N", 0.6667, 0.6667, 0.4744], ["N", 0.8333, 1.0, 0.4744], ["N", 0.6667, 0.1667, 0.4744], ["N", 0.8333, 0.5, 0.4744], ["N", 0.0, 0.8333, 0.4744], ["N", 1.0, 0.3333, 0.4744], ["Ga", 0.1667, 0.6667, 0.4326], ["Ga", 0.3333, 1.0, 0.4326], ["Ga", 0.1667, 0.1667, 0.4326], ["Ga", 0.3333, 0.5, 0.4326], ["Ga", 0.5, 0.8333, 0.4326], ["Ga", 0.5, 0.3333, 0.4326], ["Ga", 0.6667, 0.6667, 0.4326], ["Ga", 0.8333, 1.0, 0.4326], ["Ga", 0.6667, 0.1667, 0.4326], ["Ga", 0.8333, 0.5, 0.4326], ["Ga", 0.0, 0.8333, 0.4326], ["Ga", 1.0, 0.3333, 0.4326], ["N", 0.0, 0.5, 0.4189], ["N", 0.1667, 0.8333, 0.4189], ["N", 0.0, 0.0, 0.4189], ["N", 0.1667, 0.3333, 0.4189], ["N", 0.3333, 0.6667, 0.4189], ["N", 0.3333, 0.1667, 0.4189], ["N", 0.5, 0.5, 0.4189], ["N", 0.6667, 0.8333, 0.4189], ["N", 0.5, 0.0, 0.4189], ["N", 0.6667, 0.3333, 0.4189], ["N", 0.8333, 0.6667, 0.4189], ["N", 0.8333, 0.1667, 0.4189], ["Ga", 0.0, 0.5, 0.3771], ["Ga", 0.1667, 0.8333, 0.3771], ["Ga", 0.0, 0.0, 0.3771], ["Ga", 0.1667, 0.3333, 0.3771], ["Ga", 0.3333, 0.6667, 0.3771], ["Ga", 0.3333, 0.1667, 0.3771], ["Ga", 0.5, 0.5, 0.3771], ["Ga", 0.6667, 0.8333, 0.3771], ["Ga", 0.5, 0.0, 0.3771], ["Ga", 0.6667, 0.3333, 0.3771], ["Ga", 0.8333, 0.6667, 0.3771], ["Ga", 0.8333, 0.1667, 0.3771], ["N", 0.1667, 0.6667, 0.3635], ["N", 0.3333, 1.0, 0.3635], ["N", 0.1667, 0.1667, 0.3635], ["N", 0.3333, 0.5, 0.3635], ["N", 0.5, 0.8333, 0.3635], ["N", 0.5, 0.3333, 0.3635], ["N", 0.6667, 0.6667, 0.3635], ["N", 0.8333, 1.0, 0.3635], ["N", 0.6667, 0.1667, 0.3635], ["N", 0.8333, 0.5, 0.3635], ["N", 0.0, 0.8333, 0.3635], ["N", 1.0, 0.3333, 0.3635], ["H", 0.3333, 1.0, 0.3417], ["H", 0.1667, 0.1667, 0.3417], ["H", 0.3333, 0.5, 0.3417], ["H", 0.5, 0.8333, 0.3417], ["H", 0.6667, 0.6667, 0.3417], ["H", 0.6667, 0.1667, 0.3417], ["H", 0.8333, 0.5, 0.3417], ["H", 0.0, 0.8333, 0.3417], ["H", 1.0, 0.3333, 0.3417], ["Ga", 0.0033, 0.5008, 0.0002], ["Ga", 0.1684, 0.8336, 0.0004], ["Ga", 0.003, 0.0013, 0.9998], ["Ga", 0.1681, 0.3323, 0.001], ["Ga", 0.334, 0.6665, 0.9997], ["Ga", 0.3362, 0.1703, 0.0013], ["Ga", 0.5041, 0.501, 0.9994], ["Ga", 0.665, 0.8319, 0.9982], ["Ga", 0.5029, 0.0016, 0.0016], ["Ga", 0.6682, 0.3368, 0.0019], ["Ga", 0.8385, 0.6682, 0.9994], ["Ga", 0.8327, 0.1677, 0.0035], ["N", 0.1694, 0.6672, 0.0138], ["N", 0.3344, 0.0013, 0.0133], ["N", 0.1679, 0.1667, 0.0144], ["N", 0.3366, 0.4998, 0.0131], ["N", 0.5005, 0.8331, 0.0137], ["N", 0.5031, 0.3375, 0.0147], ["N", 0.6705, 0.6677, 0.0127], ["N", 0.8322, 0.9977, 0.0128], ["N", 0.667, 0.17, 0.0156], ["N", 0.8371, 0.5017, 0.0138], ["N", 0.0017, 0.8344, 0.0138], ["N", 0.0026, 0.3343, 0.0148], ["Ga", 0.1673, 0.6666, 0.0553], ["Ga", 0.3333, 0.0001, 0.0553], ["Ga", 0.1666, 0.1666, 0.0556], ["Ga", 0.3341, 0.5001, 0.0551], ["Ga", 0.5003, 0.833, 0.0552], ["Ga", 0.5005, 0.3344, 0.0559], ["Ga", 0.6673, 0.6668, 0.0547], ["Ga", 0.8329, 0.9986, 0.0551], ["Ga", 0.6665, 0.1673, 0.0564], ["Ga", 0.8342, 0.5005, 0.0554], ["Ga", 0.0, 0.8333, 0.0552], ["Ga", 0.0009, 0.3341, 0.0559], ["N", 0.0, 0.5, 0.0691], ["N", 0.1667, 0.8333, 0.0691], ["N", 0.0, 0.0, 0.0691], ["N", 0.1667, 0.3333, 0.0691], ["N", 0.3333, 0.6667, 0.0691], ["N", 0.3333, 0.1667, 0.0691], ["N", 0.5, 0.5, 0.0691], ["N", 0.6667, 0.8333, 0.0691], ["N", 0.5, 0.0, 0.0691], ["N", 0.6667, 0.3333, 0.0691], ["N", 0.8333, 0.6667, 0.0691], ["N", 0.8333, 0.1667, 0.0691], ["Ga", 0.0, 0.5, 0.1109], ["Ga", 0.1667, 0.8333, 0.1109], ["Ga", 0.0, 0.0, 0.1109], ["Ga", 0.1667, 0.3333, 0.1109], ["Ga", 0.3333, 0.6667, 0.1109], ["Ga", 0.3333, 0.1667, 0.1109], ["Ga", 0.5, 0.5, 0.1109], ["Ga", 0.6667, 0.8333, 0.1109], ["Ga", 0.5, 0.0, 0.1109], ["Ga", 0.6667, 0.3333, 0.1109], ["Ga", 0.8333, 0.6667, 0.1109], ["Ga", 0.8333, 0.1667, 0.1109], ["N", 0.1667, 0.6667, 0.1245], ["N", 0.3333, 1.0, 0.1245], ["N", 0.1667, 0.1667, 0.1245], ["N", 0.3333, 0.5, 0.1245], ["N", 0.5, 0.8333, 0.1245], ["N", 0.5, 0.3333, 0.1245], ["N", 0.6667, 0.6667, 0.1245], ["N", 0.8333, 1.0, 0.1245], ["N", 0.6667, 0.1667, 0.1245], ["N", 0.8333, 0.5, 0.1245], ["N", 0.0, 0.8333, 0.1245], ["N", 1.0, 0.3333, 0.1245], ["Ga", 0.1667, 0.6667, 0.1663], ["Ga", 0.3333, 1.0, 0.1663], ["Ga", 0.1667, 0.1667, 0.1663], ["Ga", 0.3333, 0.5, 0.1663], ["Ga", 0.5, 0.8333, 0.1663], ["Ga", 0.5, 0.3333, 0.1663], ["Ga", 0.6667, 0.6667, 0.1663], ["Ga", 0.8333, 1.0, 0.1663], ["Ga", 0.6667, 0.1667, 0.1663], ["Ga", 0.8333, 0.5, 0.1663], ["Ga", 0.0, 0.8333, 0.1663], ["Ga", 1.0, 0.3333, 0.1663], ["N", 0.0, 0.5, 0.18], ["N", 0.1667, 0.8333, 0.18], ["N", 0.0, 0.0, 0.18], ["N", 0.1667, 0.3333, 0.18], ["N", 0.3333, 0.6667, 0.18], ["N", 0.3333, 0.1667, 0.18], ["N", 0.5, 0.5, 0.18], ["N", 0.6667, 0.8333, 0.18], ["N", 0.5, 0.0, 0.18], ["N", 0.6667, 0.3333, 0.18], ["N", 0.8333, 0.6667, 0.18], ["N", 0.8333, 0.1667, 0.18], ["Ga", 0.0, 0.5, 0.2217], ["Ga", 0.1667, 0.8333, 0.2217], ["Ga", 0.0, 0.0, 0.2217], ["Ga", 0.1667, 0.3333, 0.2217], ["Ga", 0.3333, 0.6667, 0.2217], ["Ga", 0.3333, 0.1667, 0.2217], ["Ga", 0.5, 0.5, 0.2217], ["Ga", 0.6667, 0.8333, 0.2217], ["Ga", 0.5, 0.0, 0.2217], ["Ga", 0.6667, 0.3333, 0.2217], ["Ga", 0.8333, 0.6667, 0.2217], ["Ga", 0.8333, 0.1667, 0.2217], ["N", 0.1667, 0.6667, 0.2354], ["N", 0.3333, 1.0, 0.2354], ["N", 0.1667, 0.1667, 0.2354], ["N", 0.3333, 0.5, 0.2354], ["N", 0.5, 0.8333, 0.2354], ["N", 0.5, 0.3333, 0.2354], ["N", 0.6667, 0.6667, 0.2354], ["N", 0.8333, 1.0, 0.2354], ["N", 0.6667, 0.1667, 0.2354], ["N", 0.8333, 0.5, 0.2354], ["N", 0.0, 0.8333, 0.2354], ["N", 1.0, 0.3333, 0.2354], ["H", 0.3333, 1.0, 0.2572], ["H", 0.1667, 0.1667, 0.2572], ["H", 0.3333, 0.5, 0.2572], ["H", 0.5, 0.8333, 0.2572], ["H", 0.6667, 0.6667, 0.2572], ["H", 0.6667, 0.1667, 0.2572], ["H", 0.8333, 0.5, 0.2572], ["H", 0.0, 0.8333, 0.2572], ["H", 1.0, 0.3333, 0.2572], ["O", 0.0922, 0.3076, 0.7395], ["Ta", 0.9326, 0.7711, 0.7632], ["O", 0.5115, 0.8012, 0.7978], ["O", 0.3489, 0.6572, 0.9606], ["O", 0.5327, 0.3474, 0.9099], ["Ta", 0.0305, 0.0472, 0.9219], ["O", 0.3446, 0.1008, 0.8777], ["Mg", 0.6949, 0.5293, 0.9336], ["O", 0.333, 0.1126, 0.6831], ["O", 0.8365, 0.3254, 0.9199], ["Ta", 0.1421, 0.6468, 0.6616], ["O", 0.4931, 0.5512, 0.7518], ["O", 0.0143, 0.4914, 0.9608], ["O", 0.9873, 0.4949, 0.6402], ["Mg", 0.236, 0.4368, 0.8814], ["Mg", 0.1947, 0.162, 0.6601], ["Ta", 0.9385, 0.4748, 0.888], ["O", 0.0202, 0.0096, 0.9613], ["O", 0.999, 0.8562, 0.9159], ["Mg", 0.4771, 0.3076, 0.7005], ["O", 0.8574, 0.5595, 0.9099], ["O", 0.5151, 0.061, 0.7366], ["O", 0.0997, 0.5472, 0.743], ["Ta", 0.0163, 0.7188, 0.9341], ["O", 0.6513, 0.6714, 0.91], ["O", 0.5009, 0.5322, 0.637], ["Mg", 0.2901, 0.739, 0.8853], ["Ta", 0.2022, 0.7247, 0.7268], ["Ta", 0.3858, 0.331, 0.9327], ["O", 0.3449, 0.7983, 0.8457], ["Ta", 0.4678, 0.1355, 0.6561], ["O", 0.148, 0.3252, 0.9616], ["O", 0.8499, 0.5814, 0.7462], ["O", 0.521, 0.3171, 0.8463], ["Mg", 0.49, 0.8387, 0.6672], ["O", 0.3441, 0.1743, 0.6331], ["O", 0.5508, 0.0906, 0.8473], ["O", 0.6344, 0.2909, 0.635], ["O", 0.854, 0.3282, 0.7565], ["O", 0.7955, 0.6615, 0.6374], ["O", 0.7785, 0.7262, 0.8526], ["O", 0.017, 0.9898, 0.7514], ["O", 0.7933, 0.8373, 0.685], ["O", 0.5306, 0.0352, 0.7959], ["O", 0.9975, 0.0298, 0.6396], ["O", 0.9636, 0.1098, 0.6917], ["Ta", 0.1099, 0.0976, 0.7841], ["Ta", 0.4867, 0.6703, 0.9361], ["Mg", 0.4166, 0.4083, 0.8377], ["O", 0.9504, 0.5934, 0.8525], ["O", 0.6349, 0.8002, 0.9594], ["O", 0.1947, 0.5256, 0.7935], ["Ta", 0.5153, 0.9083, 0.8299], ["O", 0.1783, 0.4944, 0.6816], ["Mg", 0.8528, 0.9555, 0.7247], ["O", 0.2298, 0.1177, 0.818], ["O", 0.3613, 0.2159, 0.9635], ["O", 0.8302, 0.1642, 0.6389], ["O", 0.6754, 0.8465, 0.6383], ["O", 0.1526, 0.7895, 0.6386], ["O", 0.6591, 0.339, 0.9613], ["O", 0.217, 0.189, 0.9166], ["Mg", 0.7887, 0.4482, 0.7807], ["Ta", 0.5389, 0.9465, 0.7599], ["O", 0.3556, 0.4774, 0.9169], ["O", 0.0274, 0.0483, 0.8793], ["Ta", 0.9474, 0.7464, 0.8324], ["O", 0.5733, 0.122, 0.9083], ["O", 0.7873, 0.7731, 0.7445], ["O", 0.0323, 0.211, 0.7917], ["O", 0.5865, 0.3481, 0.7903], ["Mg", 0.8009, 0.3202, 0.6586], ["O", 0.3714, 0.7698, 0.7485], ["Ta", 0.1946, 0.1009, 0.8593], ["O", 0.4669, 0.5762, 0.8598], ["Ta", 0.0312, 0.3673, 0.7689], ["O", 0.8695, 0.3189, 0.697], ["O", 0.5595, 0.3715, 0.7364], ["O", 0.5134, 0.5049, 0.958], ["Ta", 0.4562, 0.3762, 0.7684], ["O", 0.0748, 0.4149, 0.9051], ["O", 0.7636, 0.3421, 0.8709], ["Mg", 0.0419, 0.3112, 0.7], ["O", 0.8267, 0.1982, 0.9645], ["O", 0.2815, 0.2052, 0.7642], ["O", 0.1022, 0.7288, 0.8095], ["O", 0.0906, 0.8922, 0.8516], ["O", 0.3026, 0.7816, 0.6903], ["Ta", 0.3344, 0.4902, 0.664], ["O", 0.0431, 0.6381, 0.6962], ["Ta", 0.6674, 0.1923, 0.9429], ["Ta", 0.5595, 0.2228, 0.8751], ["O", 0.6387, 0.8862, 0.8546], ["O", 0.5406, 0.0358, 0.9635], ["O", 0.8528, 0.6533, 0.9601], ["O", 0.1172, 0.8131, 0.7451], ["O", 0.9338, 0.4269, 0.8062], ["O", 0.6015, 0.2287, 0.6852], ["O", 0.3083, 0.6528, 0.6391], ["O", 0.2464, 0.2943, 0.8596], ["Ta", 0.6277, 0.7224, 0.8727], ["O", 0.7109, 0.99, 0.7456], ["O", 0.4009, 0.4519, 0.8], ["O", 0.6732, 0.0019, 0.6837], ["O", 0.4715, 0.978, 0.6395], ["O", 0.153, 0.8115, 0.9615], ["O", 0.1141, 0.6725, 0.9055], ["Ta", 0.6717, 0.6696, 0.6637], ["O", 0.8414, 0.6468, 0.7968], ["O", 0.2073, 0.3405, 0.6374], ["O", 0.1379, 0.5286, 0.8598], ["O", 0.4916, 0.6629, 0.6792], ["O", 0.3279, 0.3503, 0.6866], ["O", 0.6494, 0.5336, 0.6893], ["Mg", 0.6904, 0.1517, 0.7119], ["Ta", 0.8284, 0.0147, 0.6627], ["Mg", 0.6644, 0.5804, 0.7302], ["O", 0.4637, 0.7521, 0.9022], ["Mg", 0.9046, 0.4734, 0.7216], ["O", 0.9928, 0.8985, 0.7996], ["Ta", 0.096, 0.5684, 0.822], ["Mg", 0.4002, 0.6118, 0.7799], ["O", 0.9316, 0.1396, 0.9229], ["Ta", 0.0024, 0.3315, 0.9412], ["Mg", 0.5082, 0.1863, 0.814]]}, "structure_after_r2scan": {"lattice_angstrom": [[9.567, 5.524, 0.0], [-9.567, 5.524, 0.0], [0.0, 0.0, 46.849]], "sites_fractional": [["Ga", 0.9989, 0.4975, 0.5991], ["Ga", 0.1653, 0.8284, 0.5994], ["Ga", 0.9993, 0.0002, 0.6002], ["Ga", 0.1702, 0.3321, 0.5992], ["Ga", 0.3314, 0.6626, 0.599], ["Ga", 0.3334, 0.1678, 0.5953], ["Ga", 0.5011, 0.5006, 0.5986], ["Ga", 0.6671, 0.8318, 0.5985], ["Ga", 0.4981, 0.9948, 0.5986], ["Ga", 0.6609, 0.3276, 0.5984], ["Ga", 0.8312, 0.6657, 0.5985], ["Ga", 0.8336, 0.1643, 0.5984], ["N", 0.1652, 0.6625, 0.5849], ["N", 0.3316, 0.9957, 0.5851], ["N", 0.1642, 0.1643, 0.5845], ["N", 0.3341, 0.4995, 0.5849], ["N", 0.4981, 0.8296, 0.5856], ["N", 0.5013, 0.3358, 0.584], ["N", 0.6657, 0.6666, 0.5843], ["N", 0.8332, 0.9983, 0.5849], ["N", 0.665, 0.1616, 0.5849], ["N", 0.8312, 0.4964, 0.586], ["N", 0.0009, 0.8334, 0.5862], ["N", 0.0018, 0.3322, 0.5859], ["Ga", 0.1665, 0.666, 0.5436], ["Ga", 0.3329, 0.9986, 0.5434], ["Ga", 0.1654, 0.1663, 0.5433], ["Ga", 0.3335, 0.5, 0.5436], ["Ga", 0.4997, 0.8326, 0.5437], ["Ga", 0.5009, 0.3347, 0.5429], ["Ga", 0.6663, 0.6667, 0.5433], ["Ga", 0.8335, 0.9997, 0.5436], ["Ga", 0.6665, 0.1658, 0.5435], ["Ga", 0.8331, 0.4996, 0.5439], ["Ga", 0.0004, 0.8339, 0.5441], ["Ga", 0.0007, 0.3334, 0.5439], ["N", 0.0, 0.5, 0.5298], ["N", 0.1667, 0.8333, 0.5298], ["N", 0.0, 0.0, 0.5298], ["N", 0.1667, 0.3333, 0.5298], ["N", 0.3333, 0.6667, 0.5298], ["N", 0.3333, 0.1667, 0.5298], ["N", 0.5, 0.5, 0.5298], ["N", 0.6667, 0.8333, 0.5298], ["N", 0.5, 0.0, 0.5298], ["N", 0.6667, 0.3333, 0.5298], ["N", 0.8333, 0.6667, 0.5298], ["N", 0.8333, 0.1667, 0.5298], ["Ga", 0.0, 0.5, 0.488], ["Ga", 0.1667, 0.8333, 0.488], ["Ga", 0.0, 0.0, 0.488], ["Ga", 0.1667, 0.3333, 0.488], ["Ga", 0.3333, 0.6667, 0.488], ["Ga", 0.3333, 0.1667, 0.488], ["Ga", 0.5, 0.5, 0.488], ["Ga", 0.6667, 0.8333, 0.488], ["Ga", 0.5, 0.0, 0.488], ["Ga", 0.6667, 0.3333, 0.488], ["Ga", 0.8333, 0.6667, 0.488], ["Ga", 0.8333, 0.1667, 0.488], ["N", 0.1667, 0.6667, 0.4744], ["N", 0.3333, 1.0, 0.4744], ["N", 0.1667, 0.1667, 0.4744], ["N", 0.3333, 0.5, 0.4744], ["N", 0.5, 0.8333, 0.4744], ["N", 0.5, 0.3333, 0.4744], ["N", 0.6667, 0.6667, 0.4744], ["N", 0.8333, 1.0, 0.4744], ["N", 0.6667, 0.1667, 0.4744], ["N", 0.8333, 0.5, 0.4744], ["N", 0.0, 0.8333, 0.4744], ["N", 1.0, 0.3333, 0.4744], ["Ga", 0.1667, 0.6667, 0.4326], ["Ga", 0.3333, 1.0, 0.4326], ["Ga", 0.1667, 0.1667, 0.4326], ["Ga", 0.3333, 0.5, 0.4326], ["Ga", 0.5, 0.8333, 0.4326], ["Ga", 0.5, 0.3333, 0.4326], ["Ga", 0.6667, 0.6667, 0.4326], ["Ga", 0.8333, 1.0, 0.4326], ["Ga", 0.6667, 0.1667, 0.4326], ["Ga", 0.8333, 0.5, 0.4326], ["Ga", 0.0, 0.8333, 0.4326], ["Ga", 1.0, 0.3333, 0.4326], ["N", 0.0, 0.5, 0.4189], ["N", 0.1667, 0.8333, 0.4189], ["N", 0.0, 0.0, 0.4189], ["N", 0.1667, 0.3333, 0.4189], ["N", 0.3333, 0.6667, 0.4189], ["N", 0.3333, 0.1667, 0.4189], ["N", 0.5, 0.5, 0.4189], ["N", 0.6667, 0.8333, 0.4189], ["N", 0.5, 0.0, 0.4189], ["N", 0.6667, 0.3333, 0.4189], ["N", 0.8333, 0.6667, 0.4189], ["N", 0.8333, 0.1667, 0.4189], ["Ga", 0.0, 0.5, 0.3771], ["Ga", 0.1667, 0.8333, 0.3771], ["Ga", 0.0, 0.0, 0.3771], ["Ga", 0.1667, 0.3333, 0.3771], ["Ga", 0.3333, 0.6667, 0.3771], ["Ga", 0.3333, 0.1667, 0.3771], ["Ga", 0.5, 0.5, 0.3771], ["Ga", 0.6667, 0.8333, 0.3771], ["Ga", 0.5, 0.0, 0.3771], ["Ga", 0.6667, 0.3333, 0.3771], ["Ga", 0.8333, 0.6667, 0.3771], ["Ga", 0.8333, 0.1667, 0.3771], ["N", 0.1667, 0.6667, 0.3635], ["N", 0.3333, 1.0, 0.3635], ["N", 0.1667, 0.1667, 0.3635], ["N", 0.3333, 0.5, 0.3635], ["N", 0.5, 0.8333, 0.3635], ["N", 0.5, 0.3333, 0.3635], ["N", 0.6667, 0.6667, 0.3635], ["N", 0.8333, 1.0, 0.3635], ["N", 0.6667, 0.1667, 0.3635], ["N", 0.8333, 0.5, 0.3635], ["N", 0.0, 0.8333, 0.3635], ["N", 1.0, 0.3333, 0.3635], ["H", 0.3333, 1.0, 0.3417], ["H", 0.1667, 0.1667, 0.3417], ["H", 0.3333, 0.5, 0.3417], ["H", 0.5, 0.8333, 0.3417], ["H", 0.6667, 0.6667, 0.3417], ["H", 0.6667, 0.1667, 0.3417], ["H", 0.8333, 0.5, 0.3417], ["H", 0.0, 0.8333, 0.3417], ["H", 1.0, 0.3333, 0.3417], ["Ga", 0.0023, 0.502, 0.9997], ["Ga", 0.1676, 0.8347, 0.0005], ["Ga", 0.0008, 0.002, 0.0001], ["Ga", 0.1659, 0.3331, 0.0002], ["Ga", 0.3332, 0.6663, 0.0], ["Ga", 0.3346, 0.171, 0.0014], ["Ga", 0.5021, 0.5012, 0.9993], ["Ga", 0.6624, 0.8319, 0.9974], ["Ga", 0.5012, 0.0012, 0.0019], ["Ga", 0.6665, 0.3373, 0.002], ["Ga", 0.8372, 0.6691, 0.9998], ["Ga", 0.8324, 0.1691, 0.003], ["N", 0.1681, 0.6678, 0.0137], ["N", 0.3334, 0.0024, 0.0134], ["N", 0.1661, 0.1679, 0.0142], ["N", 0.3347, 0.4989, 0.0132], ["N", 0.4994, 0.8333, 0.0138], ["N", 0.5017, 0.3379, 0.0147], ["N", 0.6687, 0.6684, 0.0125], ["N", 0.8299, 0.9983, 0.0126], ["N", 0.6666, 0.1707, 0.0155], ["N", 0.8362, 0.5022, 0.0137], ["N", 0.001, 0.8358, 0.0138], ["N", 0.0016, 0.3358, 0.0145], ["Ga", 0.167, 0.6666, 0.0553], ["Ga", 0.3331, 0.0002, 0.0554], ["Ga", 0.1663, 0.167, 0.0555], ["Ga", 0.3337, 0.4996, 0.055], ["Ga", 0.5003, 0.8329, 0.0552], ["Ga", 0.5003, 0.3345, 0.0559], ["Ga", 0.6669, 0.667, 0.0546], ["Ga", 0.8323, 0.9986, 0.0549], ["Ga", 0.6665, 0.1674, 0.0564], ["Ga", 0.8342, 0.5006, 0.0554], ["Ga", 0.9999, 0.8335, 0.0553], ["Ga", 0.0009, 0.3344, 0.0557], ["N", 0.0, 0.5, 0.0691], ["N", 0.1667, 0.8333, 0.0691], ["N", 0.0, 0.0, 0.0691], ["N", 0.1667, 0.3333, 0.0691], ["N", 0.3333, 0.6667, 0.0691], ["N", 0.3333, 0.1667, 0.0691], ["N", 0.5, 0.5, 0.0691], ["N", 0.6667, 0.8333, 0.0691], ["N", 0.5, 0.0, 0.0691], ["N", 0.6667, 0.3333, 0.0691], ["N", 0.8333, 0.6667, 0.0691], ["N", 0.8333, 0.1667, 0.0691], ["Ga", 0.0, 0.5, 0.1109], ["Ga", 0.1667, 0.8333, 0.1109], ["Ga", 0.0, 0.0, 0.1109], ["Ga", 0.1667, 0.3333, 0.1109], ["Ga", 0.3333, 0.6667, 0.1109], ["Ga", 0.3333, 0.1667, 0.1109], ["Ga", 0.5, 0.5, 0.1109], ["Ga", 0.6667, 0.8333, 0.1109], ["Ga", 0.5, 0.0, 0.1109], ["Ga", 0.6667, 0.3333, 0.1109], ["Ga", 0.8333, 0.6667, 0.1109], ["Ga", 0.8333, 0.1667, 0.1109], ["N", 0.1667, 0.6667, 0.1245], ["N", 0.3333, 1.0, 0.1245], ["N", 0.1667, 0.1667, 0.1245], ["N", 0.3333, 0.5, 0.1245], ["N", 0.5, 0.8333, 0.1245], ["N", 0.5, 0.3333, 0.1245], ["N", 0.6667, 0.6667, 0.1245], ["N", 0.8333, 1.0, 0.1245], ["N", 0.6667, 0.1667, 0.1245], ["N", 0.8333, 0.5, 0.1245], ["N", 0.0, 0.8333, 0.1245], ["N", 1.0, 0.3333, 0.1245], ["Ga", 0.1667, 0.6667, 0.1663], ["Ga", 0.3333, 1.0, 0.1663], ["Ga", 0.1667, 0.1667, 0.1663], ["Ga", 0.3333, 0.5, 0.1663], ["Ga", 0.5, 0.8333, 0.1663], ["Ga", 0.5, 0.3333, 0.1663], ["Ga", 0.6667, 0.6667, 0.1663], ["Ga", 0.8333, 1.0, 0.1663], ["Ga", 0.6667, 0.1667, 0.1663], ["Ga", 0.8333, 0.5, 0.1663], ["Ga", 0.0, 0.8333, 0.1663], ["Ga", 1.0, 0.3333, 0.1663], ["N", 0.0, 0.5, 0.18], ["N", 0.1667, 0.8333, 0.18], ["N", 0.0, 0.0, 0.18], ["N", 0.1667, 0.3333, 0.18], ["N", 0.3333, 0.6667, 0.18], ["N", 0.3333, 0.1667, 0.18], ["N", 0.5, 0.5, 0.18], ["N", 0.6667, 0.8333, 0.18], ["N", 0.5, 0.0, 0.18], ["N", 0.6667, 0.3333, 0.18], ["N", 0.8333, 0.6667, 0.18], ["N", 0.8333, 0.1667, 0.18], ["Ga", 0.0, 0.5, 0.2217], ["Ga", 0.1667, 0.8333, 0.2217], ["Ga", 0.0, 0.0, 0.2217], ["Ga", 0.1667, 0.3333, 0.2217], ["Ga", 0.3333, 0.6667, 0.2217], ["Ga", 0.3333, 0.1667, 0.2217], ["Ga", 0.5, 0.5, 0.2217], ["Ga", 0.6667, 0.8333, 0.2217], ["Ga", 0.5, 0.0, 0.2217], ["Ga", 0.6667, 0.3333, 0.2217], ["Ga", 0.8333, 0.6667, 0.2217], ["Ga", 0.8333, 0.1667, 0.2217], ["N", 0.1667, 0.6667, 0.2354], ["N", 0.3333, 1.0, 0.2354], ["N", 0.1667, 0.1667, 0.2354], ["N", 0.3333, 0.5, 0.2354], ["N", 0.5, 0.8333, 0.2354], ["N", 0.5, 0.3333, 0.2354], ["N", 0.6667, 0.6667, 0.2354], ["N", 0.8333, 1.0, 0.2354], ["N", 0.6667, 0.1667, 0.2354], ["N", 0.8333, 0.5, 0.2354], ["N", 0.0, 0.8333, 0.2354], ["N", 1.0, 0.3333, 0.2354], ["H", 0.3333, 1.0, 0.2572], ["H", 0.1667, 0.1667, 0.2572], ["H", 0.3333, 0.5, 0.2572], ["H", 0.5, 0.8333, 0.2572], ["H", 0.6667, 0.6667, 0.2572], ["H", 0.6667, 0.1667, 0.2572], ["H", 0.8333, 0.5, 0.2572], ["H", 0.0, 0.8333, 0.2572], ["H", 1.0, 0.3333, 0.2572], ["O", 0.1068, 0.3127, 0.7376], ["Ta", 0.9414, 0.7767, 0.7608], ["O", 0.5171, 0.8083, 0.7977], ["O", 0.3426, 0.6526, 0.9614], ["O", 0.5235, 0.3445, 0.9097], ["Ta", 0.0234, 0.0489, 0.9222], ["O", 0.3398, 0.0947, 0.8795], ["Mg", 0.6871, 0.5384, 0.9349], ["O", 0.3063, 0.0698, 0.6821], ["O", 0.8289, 0.3322, 0.9206], ["Ta", 0.1545, 0.6457, 0.6607], ["O", 0.5293, 0.5631, 0.7583], ["O", 0.0116, 0.4968, 0.96], ["O", 0.997, 0.4923, 0.6396], ["Mg", 0.2301, 0.4362, 0.883], ["Mg", 0.19, 0.1461, 0.6607], ["Ta", 0.9158, 0.4789, 0.8889], ["O", 0.0109, 0.0141, 0.9614], ["O", 0.9956, 0.8597, 0.9163], ["Mg", 0.4185, 0.2025, 0.7126], ["O", 0.8434, 0.5694, 0.91], ["O", 0.517, 0.0759, 0.7403], ["O", 0.1107, 0.5535, 0.7419], ["Ta", 0.0146, 0.7229, 0.9346], ["O", 0.6474, 0.6773, 0.9093], ["O", 0.5074, 0.5225, 0.6379], ["Mg", 0.2786, 0.7346, 0.8824], ["Ta", 0.2116, 0.7295, 0.7255], ["Ta", 0.3805, 0.3321, 0.933], ["O", 0.3685, 0.8297, 0.8465], ["Ta", 0.464, 0.1287, 0.6568], ["O", 0.1411, 0.3292, 0.9607], ["O", 0.8564, 0.5833, 0.7446], ["O", 0.5108, 0.2974, 0.8439], ["Mg", 0.4958, 0.8274, 0.6654], ["O", 0.3466, 0.1759, 0.634], ["O", 0.5785, 0.1005, 0.8499], ["O", 0.6377, 0.2854, 0.6367], ["O", 0.8702, 0.3373, 0.7553], ["O", 0.8046, 0.6677, 0.6364], ["O", 0.8148, 0.7235, 0.8518], ["O", 0.0189, 0.993, 0.7503], ["O", 0.798, 0.8412, 0.6841], ["O", 0.5748, 0.055, 0.7977], ["O", 0.9969, 0.0264, 0.6391], ["O", 0.9623, 0.1095, 0.6914], ["Ta", 0.1196, 0.1033, 0.7827], ["Ta", 0.4784, 0.676, 0.9351], ["Mg", 0.4144, 0.3994, 0.8385], ["O", 0.977, 0.5902, 0.8518], ["O", 0.6301, 0.8042, 0.9588], ["O", 0.2098, 0.5272, 0.7913], ["Ta", 0.5386, 0.9198, 0.8312], ["O", 0.1864, 0.4882, 0.6811], ["Mg", 0.8546, 0.955, 0.7234], ["O", 0.204, 0.128, 0.8205], ["O", 0.3531, 0.2148, 0.9635], ["O", 0.8349, 0.1647, 0.638], ["O", 0.6726, 0.8443, 0.6381], ["O", 0.1585, 0.786, 0.638], ["O", 0.6532, 0.3381, 0.9616], ["O", 0.21, 0.186, 0.9167], ["Mg", 0.821, 0.4633, 0.7795], ["Ta", 0.5476, 0.9551, 0.761], ["O", 0.352, 0.4795, 0.917], ["O", 0.0172, 0.0435, 0.8787], ["Ta", 0.9806, 0.7516, 0.8298], ["O", 0.5765, 0.1229, 0.9086], ["O", 0.7919, 0.7742, 0.7432], ["O", 0.0364, 0.2126, 0.7895], ["O", 0.6206, 0.3634, 0.7892], ["Mg", 0.8146, 0.3229, 0.6567], ["O", 0.3796, 0.7863, 0.7478], ["Ta", 0.1886, 0.1027, 0.8607], ["O", 0.5105, 0.5828, 0.8555], ["Ta", 0.0467, 0.3729, 0.7671], ["O", 0.8665, 0.3162, 0.696], ["O", 0.5383, 0.3652, 0.7341], ["O", 0.5097, 0.5032, 0.9582], ["Ta", 0.4756, 0.378, 0.7707], ["O", 0.0604, 0.4186, 0.9019], ["O", 0.7476, 0.3563, 0.8713], ["Mg", 0.0419, 0.3099, 0.699], ["O", 0.8275, 0.2028, 0.964], ["O", 0.2978, 0.197, 0.7647], ["O", 0.1313, 0.7304, 0.81], ["O", 0.1096, 0.8982, 0.8512], ["O", 0.3134, 0.7776, 0.6891], ["Ta", 0.3404, 0.4724, 0.6654], ["O", 0.0539, 0.6378, 0.6947], ["Ta", 0.6629, 0.1909, 0.9437], ["Ta", 0.5409, 0.2123, 0.8763], ["O", 0.6577, 0.8822, 0.8551], ["O", 0.5351, 0.034, 0.9638], ["O", 0.8507, 0.6563, 0.9606], ["O", 0.1223, 0.8182, 0.7425], ["O", 0.9511, 0.4235, 0.8066], ["O", 0.5752, 0.203, 0.6889], ["O", 0.3214, 0.654, 0.6391], ["O", 0.2562, 0.2996, 0.8637], ["Ta", 0.6647, 0.7246, 0.8701], ["O", 0.7111, 0.9962, 0.7427], ["O", 0.3875, 0.4295, 0.8003], ["O", 0.6728, 0.0001, 0.6826], ["O", 0.4747, 0.9784, 0.6391], ["O", 0.1516, 0.8183, 0.9616], ["O", 0.1023, 0.6727, 0.905], ["Ta", 0.6812, 0.6662, 0.6639], ["O", 0.8663, 0.6529, 0.7954], ["O", 0.2114, 0.3373, 0.6373], ["O", 0.2047, 0.5564, 0.8562], ["O", 0.4977, 0.6489, 0.6805], ["O", 0.3268, 0.3273, 0.6868], ["O", 0.6972, 0.5546, 0.6896], ["Mg", 0.6917, 0.1453, 0.7116], ["Ta", 0.8284, 0.0129, 0.6621], ["Mg", 0.6696, 0.5748, 0.7296], ["O", 0.4368, 0.7553, 0.9052], ["Mg", 0.9113, 0.4787, 0.7194], ["O", 0.0168, 0.9001, 0.7975], ["Ta", 0.1183, 0.5653, 0.822], ["Mg", 0.4186, 0.6109, 0.7838], ["O", 0.9294, 0.1478, 0.9213], ["Ta", 0.9988, 0.3379, 0.9393], ["Mg", 0.5896, 0.2208, 0.816]]}, "definitions": "The barrier for holes is the channel's valence edge less the insulator's, and that for electrons is the insulator's conduction edge less the channel's. By our own rule, the glass's valence edge passes over one filled level for every 20 anions, which in oxides usually puts it 0.2 to 0.7 eV under the highest, and with nitrogen can put it further. Its conduction edge passes over up to as many empty levels that are spread over fewer than ten atoms.", "run_times": ["r²SCAN and HSE06 on the channel's crystal (4 atoms): 11 s on 16 vCPUs (Intel Xeon).", "melt, quench and vibrations of the glass with PET-MAD, 6 runs (107 atoms): 2,184 to 2,443 s each on 4 vCPUs (AMD EPYC).", "r²SCAN relaxation of the glass in the DFT code, 6 runs (107 atoms): 145 to 549 s each on 16 vCPUs (AMD EPYC, Intel Xeon).", "levels of the glass in the DFT code, once with HSE06 and twice with dielectric-dependent PBE0, 6 runs (107 atoms): 219 to 254 s each on 16 vCPUs (AMD EPYC).", "melt and quench of the insulator on the channel with PET-MAD, 10 runs (293 atoms): 754 to 2,366 s each on 16 vCPUs (AMD EPYC, Intel Xeon).", "r²SCAN relaxation of the stack in the DFT code, 10 runs (383 atoms): 491 to 1,265 s each on 16 vCPUs (AMD EPYC, Intel Xeon)."]}